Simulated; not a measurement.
{"formula": "CeOs4As12", "space_group": "Im-3", "property": "Bader charges", "method": {"name": "r²SCAN, with Bader's analysis of the density", "program": "our DFT code", "known_error": "In our tests on over 100 crystals, our DFT code's and VASP's mean charges of an element differed by 0.01 e in the median, and by about 0.3 e at most, in perchlorates, where our DFT code's match a calculation with all the electrons."}, "notes": ["A Bader charge is not an oxidation state: in a salt it's usually smaller, and in an alloy it also counts how the atoms share the space.", "Our own script averages the atoms' charges, and gives any maximum of the density on a bond between two like atoms of a non-metal or metalloid to those atoms.", "Electrons between the atoms, as in an electride, count as an atom's unless the density has a maximum there.", "The values leave out spin–orbit coupling.", "The remaining notes are on the crystal's structure and ground state.", "r²SCAN leaves the 4f electron of trivalent Ce at the Fermi level, which can make an insulator a metal. A partly filled 4f shell has several states in r²SCAN, and a calculation can end in one that is up to 0.1 eV per atom above the lowest.", "r²SCAN can give a metal moments that are too large, or that the real one lacks, and can choose the wrong order."], "values": {"mean_charges_e": {"Ce": 1.68, "Os": -0.14, "As": -0.09}, "mean_basin_volumes_Å3": {"Ce": 20.2, "Os": 18.1, "As": 18.4}}, "structure": {"cell": {"a": 8.557}, "sites": [["Ce", "2a", 0, 0, 0], ["Os", "8c", 0.25, 0.25, 0.25], ["As", "24g", 0, 0.1488, 0.3476]], "relaxed_in": "r²SCAN", "starting_structure": "a calculated one from the Materials Project"}, "ground_state": {"method": "r²SCAN", "program": "our DFT code", "energy_above_hull_meV_per_atom": 0, "magnetic_order": "antiferromagnetic"}, "notes_on_the_results": {"notes": ["The remaining notes are on the crystal's structure and ground state.", "Spin–orbit coupling takes the ground state's density of states at the Fermi level from 0.15 to 0.28 per eV per atom."]}, "run_times": {"this_property": ["Our DFT code, r²SCAN single point with Bader charges (34 atoms, 128 k-points, spin-polarised): 1.9 min on 16 vCPUs (AMD EPYC)."]}}